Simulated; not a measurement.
{"formula": "Ag2HPO4", "space_group": "P3_112", "property": "Raman spectrum", "method": {"name": "harmonic modes at Γ, from force constants, Born charges and Raman tensors by perturbation theory in r²SCAN, with Placzek's formula for a powder's areas at 532 nm and 300 K, off resonance", "program": "The DFT code, with our own scripts for the modes, their symmetries and their areas", "known_error": "In our tests on 40 insulators, half of 110 measured Raman lines were met within 1.4%, and nine in ten within 7%; none of those crystals had an imaginary mode at Γ."}, "notes": ["Strongest means of largest area. Widths aren't calculated, and a narrow line may stand taller.", "A mode whose frequency is imaginary or zero has no Raman strength.", "Only a few kinds of bond are examined in naming a mode's motion, so it may also stretch others.", "A negative frequency is an imaginary one.", "Stability away from Γ wasn't calculated.", "The remaining notes are on the crystal's structure and ground state.", "r²SCAN puts Cu's and Ag's filled d levels too high, so such a compound's gap is typically 0.8 to 1.5 eV too narrow, and can close."], "caution": "Some of these results are doubtful; see the notes after them.", "structure": {"cell": {"a": 6.319, "c": 8.628}, "sites": [["Ag", "3a", 0.0695, 0.9305, "1/3"], ["Ag", "3a", 0.8003, 0.1997, "1/3"], ["H", "3b", 0.352, 0.648, "5/6"], ["P", "3a", 0.4923, 0.5077, "1/3"], ["O", "6c", 0.1778, 0.4687, 0.8819], ["O", "6c", 0.4065, 0.1466, 0.7466]], "relaxed_in": "r²SCAN", "starting_structure": "a measured one from the Crystallography Open Database"}, "values": {"lines_allowed_by_symmetry": 33, "strongest_line_cm-1": null, "strongest_line_percent_of_area": null, "strongest_line_efficiency_1e-9_per_cm_per_sr": null, "total_efficiency_1e-9_per_cm_per_sr": null, "lines": [{"frequency_cm-1": -113, "symmetry": "E", "area_percent_of_strongest": null, "kinetic_energy_and_motion": "Ag 42%, O 32%"}, {"frequency_cm-1": 42, "symmetry": "E", "area_percent_of_strongest": null, "kinetic_energy_and_motion": "Ag 98%"}, {"frequency_cm-1": 54, "symmetry": "A1", "area_percent_of_strongest": null, "kinetic_energy_and_motion": "Ag 99%"}, {"frequency_cm-1": 61, "symmetry": "E", "area_percent_of_strongest": null, "kinetic_energy_and_motion": "Ag 78%, O 17%"}, {"frequency_cm-1": 68, "symmetry": "E", "area_percent_of_strongest": null, "kinetic_energy_and_motion": "Ag 89%"}, {"frequency_cm-1": 87, "symmetry": "E", "area_percent_of_strongest": null, "kinetic_energy_and_motion": "Ag 71%, O 24%"}, {"frequency_cm-1": 87, "symmetry": "A1", "area_percent_of_strongest": null, "kinetic_energy_and_motion": "Ag 97%"}, {"frequency_cm-1": 93, "symmetry": "E", "area_percent_of_strongest": null, "kinetic_energy_and_motion": "O 59%, Ag 27%"}, {"frequency_cm-1": 95, "symmetry": "E", "area_percent_of_strongest": null, "kinetic_energy_and_motion": "O 59%, Ag 36%"}, {"frequency_cm-1": 129, "symmetry": "A1", "area_percent_of_strongest": null, "kinetic_energy_and_motion": "O 79%, P 16%"}, {"frequency_cm-1": 164, "symmetry": "E", "area_percent_of_strongest": null, "kinetic_energy_and_motion": "O 62%, P 19%, Ag 18%"}, {"frequency_cm-1": 223, "symmetry": "E", "area_percent_of_strongest": null, "kinetic_energy_and_motion": "O 60%, Ag 29%"}, {"frequency_cm-1": 252, "symmetry": "E", "area_percent_of_strongest": null, "kinetic_energy_and_motion": "O 47%, Ag 32%, P 19%"}, {"frequency_cm-1": 304, "symmetry": "E", "area_percent_of_strongest": null, "kinetic_energy_and_motion": "O 67%, H 23%"}, {"frequency_cm-1": 314, "symmetry": "A1", "area_percent_of_strongest": null, "kinetic_energy_and_motion": "O 92%"}, {"frequency_cm-1": 341, "symmetry": "E", "area_percent_of_strongest": null, "kinetic_energy_and_motion": "O 78%"}, {"frequency_cm-1": 384, "symmetry": "A1", "area_percent_of_strongest": null, "kinetic_energy_and_motion": "O 95%"}, {"frequency_cm-1": 414, "symmetry": "E", "area_percent_of_strongest": null, "kinetic_energy_and_motion": "O 85%"}, {"frequency_cm-1": 503, "symmetry": "E", "area_percent_of_strongest": null, "kinetic_energy_and_motion": "O 84%"}, {"frequency_cm-1": 515, "symmetry": "A1", "area_percent_of_strongest": null, "kinetic_energy_and_motion": "O 71%, P 28%"}, {"frequency_cm-1": 535, "symmetry": "E", "area_percent_of_strongest": null, "kinetic_energy_and_motion": "O 82%"}, {"frequency_cm-1": 554, "symmetry": "E", "area_percent_of_strongest": null, "kinetic_energy_and_motion": "O 76%"}, {"frequency_cm-1": 622, "symmetry": "A1", "area_percent_of_strongest": null, "kinetic_energy_and_motion": "O 96%"}, {"frequency_cm-1": 708, "symmetry": "E", "area_percent_of_strongest": null, "kinetic_energy_and_motion": "O 77%, P 16%"}, {"frequency_cm-1": 921, "symmetry": "E", "area_percent_of_strongest": null, "kinetic_energy_and_motion": "O 94%; stretches P–O"}, {"frequency_cm-1": 958, "symmetry": "A1", "area_percent_of_strongest": null, "kinetic_energy_and_motion": "O 97%; stretches P–O"}, {"frequency_cm-1": 1022, "symmetry": "E", "area_percent_of_strongest": null, "kinetic_energy_and_motion": "O 57%, P 43%; stretches P–O"}, {"frequency_cm-1": 1037, "symmetry": "A1", "area_percent_of_strongest": null, "kinetic_energy_and_motion": "O 64%, P 36%; stretches P–O"}, {"frequency_cm-1": 1055, "symmetry": "E", "area_percent_of_strongest": null, "kinetic_energy_and_motion": "O 64%, P 35%; stretches P–O"}, {"frequency_cm-1": 1170, "symmetry": "E", "area_percent_of_strongest": null, "kinetic_energy_and_motion": "H 35%, O 35%, P 29%; stretches P–O"}, {"frequency_cm-1": 1296, "symmetry": "E", "area_percent_of_strongest": null, "kinetic_energy_and_motion": "H 95%; bends HO₂ groups"}, {"frequency_cm-1": 1349, "symmetry": "A1", "area_percent_of_strongest": null, "kinetic_energy_and_motion": "H 96%; bends HO₂ groups"}, {"frequency_cm-1": 1354, "symmetry": "E", "area_percent_of_strongest": null, "kinetic_energy_and_motion": "H 94%; bends HO₂ groups"}], "optical_modes_by_where_symmetry_allows_them": {"Raman": "10A1", "infrared": "13A2", "Raman and infrared": "23E"}, "mean_electronic_permittivity": 3.5}, "ground_state": {"method": "r²SCAN", "program": "dft", "energy_above_hull_meV_per_atom": 4, "magnetic_order": "none"}, "notes_on_the_results": {"notes": ["Its lines under 50 cm⁻¹ aren't counted among the strongest, in the shares or in the efficiencies. They lie close to the laser's own line, and their areas go nearly as the inverse square of an unsure frequency. As calculated, and in percent of the strongest line above 50 cm⁻¹, the area is 6 at 42 cm⁻¹.", "By the unsettled areas, the line of largest area above 50 cm⁻¹, at 958 cm⁻¹ and of symmetry A1, has an efficiency of 113 × 10⁻⁹ per cm and steradian, and 25% of the area of all the transverse lines above 50 cm⁻¹. Together, they have 450 × 10⁻⁹ per cm and steradian.", "No strongest line or area counts as a value, since the structure is unstable as calculated.", "In the vibration at 958 cm⁻¹, with the largest move of an atom taken as 0.1 Å, the first-order changes of length include +0.05 Å for O–H (1.19 Å long), −0.11 to −0.05 Å for P–O (1.54 to 1.55 Å long) and +0.03 to +0.06 Å for Ag–O (2.22 to 2.61 Å long, and changing most at 2.22).", "For the three strongest lines above 50 cm⁻¹ by the unsettled areas, the sites with at least 15% of the kinetic energy are: O2 (65%) and O1 (32%) in the A1 line at 958 cm⁻¹; Ag1 (52%) and Ag2 (45%) in the A1 line at 87 cm⁻¹; O2 (53%) and O1 (39%) in the A1 line at 314 cm⁻¹. An element's sites are numbered in the structure's order.", "With a least direct gap of only 1.88 eV in r²SCAN, the Raman strengths are rough, and in our test a gap of 1.2 eV gave ZnO the wrong strongest line. They grow fast as a gap narrows, so any error in the gap shows in them, and a laser of 2.33 eV that is near the real gap, or above it, gives other strengths, by resonance.", "An imaginary frequency means that in r²SCAN the crystal would distort along that vibration. Moving the atoms along the vibration at 644i cm⁻¹ would lower the space group to P3_1.", "Polar modes are given at their transverse frequencies, with only the Raman area that is scattered within about 15 cm⁻¹ of those. Their longitudinal and oblique waves scatter at other frequencies, up to 1377 cm⁻¹, and are left out of the lines, the total and the shares.", "An imaginary mode, A2 at 644i cm⁻¹, isn't Raman-active, and so isn't among the lines."]}, "run_times": {"this_property": ["r²SCAN DFPT Γ-point phonons, permittivity and Born charges with their ground state (24 atoms, 81 k-points, further k-points of its own for the field's response): 2.0 min on 16 vCPUs (AMD EPYC).", "r²SCAN DFPT Raman tensors and χ⁽²⁾ with their ground state (24 atoms, 48 k-points, further k-points of its own for the field's response): 2.3 min on 16 vCPUs (AMD EPYC).", "Together these used 68 vCPU-minutes."]}}